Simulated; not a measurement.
{"formula": "BaIrAuGa2", "space_group": "P4/mmm", "property": "relaxed structure and formation energy", "method": {"name": "r²SCAN", "program": "dft", "known_error": "On alloys and other crystals with few anions or none in our tests, it missed measured formation enthalpies by 0.05 eV per atom and volumes by 1.5% on average. Its competing phases and elements may have used any of our builds. Put on one zero, their energies agreed within 0.13 meV per atom in nine of ten, but about one magnetic run in fifty ended in another state."}, "notes": ["A learned potential took the relaxation's first steps, and DFT finished it. No distortion of lower symmetry was looked for, except any that an order of spins or orbitals brings, so the crystal may be unstable against one.", "The values with spin–orbit coupling rest on a further run, with no atom moved. All the others leave it out.", "The hull is built from a list of measured and predicted phases of these elements, in the same method. Most of those were relaxed by a learned potential and then loosely by DFT, which in a few left the potential's cell as it was.", "In our tests the cohesive energies of 22 transition metals missed by 0.4 eV per atom on average, and a compound carries its elements' errors in proportion.", "The states at the Fermi level are averaged over about 0.1 eV.", "The formation energy is relative to bcc Ba, fcc Ir, fcc Au and α-Ga.", "Our list of phases has no other structure of this formula, so none was compared."], "structure": {"cell": {"a": 4.738, "c": 5.419}, "sites": [["Ba", "1a", 0, 0, 0], ["Ir", "1d", 0.5, 0.5, 0.5], ["Au", "1c", 0.5, 0.5, 0], ["Ga", "2e", 0, 0.5, 0.5]], "relaxed_in": "r²SCAN", "before_relaxation": {"source": "a calculated one from the Alexandria database", "space_group": "P4/mmm", "cell": {"a": 4.79, "c": 5.461}, "sites": [["Ba", "1a", 0, 0, 0], ["Ir", "1d", 0.5, 0.5, 0.5], ["Au", "1c", 0.5, 0.5, 0], ["Ga", "2e", 0, 0.5, 0.5]]}}, "values": {"formation_energy_eV_per_atom": -0.576, "energy_above_hull_meV_per_atom": 88, "cohesive_energy_eV_per_atom": 4.23, "band_gap_eV": 0.0, "states_at_fermi_level_per_eV_per_atom": 0.3, "unenhanced_sommerfeld_coefficient_mJ_per_K2_per_mol_of_atoms": 0.71, "density_g_per_cm3": 9.09, "volume_Å3_per_atom": 24.33, "magnetic_order": "none", "formation_energy_with_spin_orbit_eV_per_atom": -0.572, "band_gap_with_spin_orbit_eV": 0.0, "states_at_fermi_level_with_spin_orbit_per_eV_per_atom": 0.26, "dimensions_of_bonding": 3, "is_polar": false, "nearest_neighbours_Å": {"Ir–Ga": 2.37, "Ir–Au": 2.71, "Ba–Au": 3.35}, "neighbours": {"Ba": "4 Au at 3.35 Å and 8 Ga at 3.60 Å [cuboctahedron]", "Ir": "4 Ga at 2.37 Å and 2 Au at 2.71 Å", "Au": "2 Ir at 2.71 Å (180° apart) and 4 Ba at 3.35 Å", "Ga": "2 Ir at 2.37 Å (180° apart), 4 Ga at 3.35 Å, 4 Ba at 3.60 Å and 4 Au at 3.60 Å"}, "lowest_mixture_of_other_formulas": [{"formula": "BaIr2Ga3", "space_group": "Cmcm", "share_of_atoms": 0.343, "formation_energy_eV_per_atom": -0.632, "structure_is_from": "OQMD"}, {"formula": "BaAuGa", "space_group": "P2_13", "share_of_atoms": 0.257, "formation_energy_eV_per_atom": -0.738, "structure_is_from": "OQMD"}, {"formula": "Ir3Ga5", "space_group": "P-4n2", "share_of_atoms": 0.229, "formation_energy_eV_per_atom": -0.517, "structure_is_from": "the Materials Project"}, {"formula": "BaAu2", "space_group": "P6/mmm", "share_of_atoms": 0.171, "formation_energy_eV_per_atom": -0.816, "structure_is_from": "the Materials Project"}], "energy_above_that_mixture_meV_per_atom": 88}, "notes_on_the_results": {"notes": ["No lower state came from starting with parallel spins."]}, "run_times": {"relaxation_and_ground_state": ["The learned potential PET-MAD, first guess at the structure, which DFT may not use (5 atoms): 10 s on 4 vCPUs (Intel Xeon).", "r²SCAN single point, 5 runs (5 atoms): from 4 s to 18 s (both of those: 256 k-points, spin-polarised, light settings) on 4 vCPUs, summing to 52 s.", "r²SCAN relaxation (5 atoms, 320 k-points, 5 steps): 10 s on 4 vCPUs (AMD EPYC).", "r²SCAN single point with band energies, 3 runs (5 atoms, 360 k-points): from 5 s (bands at 22 k-points) to 21 s (bands at 21 k-points) on 4 vCPUs, summing to 37 s.", "r²SCAN single point with band energies (5 atoms, 360 k-points, bands at 524 k-points): 9 s on 16 vCPUs (Intel Xeon).", "r²SCAN single point with density of states (5 atoms, 216 k-points, 1,728-point k-mesh for the density of states): 7 s on 4 vCPUs (AMD EPYC).", "r²SCAN+SOC single point with density of states (5 atoms, 216 k-points, 1,728-point k-mesh for the density of states): 41 s on 16 vCPUs (Intel Xeon).", "Together these used 21 vCPU-minutes."]}}